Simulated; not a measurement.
{"material": "amorphous B₇₄N₂₆ at 2.911 g/cm³", "nominal_atomic_percent": {"B": 74.0, "N": 26.0}, "how_its_cells_were_made": "Learned potentials (NEPs) cooled 6 melts of about 100 atoms (starting temperature 3700 to 4400 K) at 8.2 to 37 K/ps, at the stated density. Of several coolings of each, the amorphous one of lowest energy was annealed by the learned potential PET-MAD. The amorphous ones were 6 from NEP89. VASP, in r²SCAN+rVV10 without spin, then relaxed each glass's atoms at 0 K. Springs hindered gas molecules from forming while it was hot. The density is an input. So fast a quench leaves far more dangling bonds than a real film has, and the composition may really crystallise or unmix.", "cell": "Number 2 of 6. One cell's values scatter about the glass's.", "atoms_in_the_cell": {"B": 74, "N": 26}, "structure": {"method": "A learned potential's quench, last relaxed in r²SCAN+rVV10 by our DFT code.", "cubic_cell_side_angstrom": 8.724, "positions_angstrom": {"B": [[4.99, 6.35, 1.68], [0.65, 4.67, 6.5], [0.69, 7.64, 5.68], [7.98, 0.49, 4.96], [0.46, 7.47, 7.51], [3.95, 8.15, 3.11], [1.62, 3.76, 2.73], [2.35, 0.39, 0.31], [7.57, 5.66, 0.27], [6.76, 5.51, 1.64], [1.11, 5.31, 0.69], [3.59, 2.51, 6.74], [4.4, 0.53, 1.67], [4.34, 5.92, 7.93], [0.4, 7.32, 2.04], [4.47, 1.84, 4.48], [0.13, 0.35, 6.51], [5.15, 4.52, 7.28], [0.89, 2.14, 6.84], [0.85, 8.18, 0.35], [4.13, 3.91, 3.21], [4.2, 0.2, 4.6], [0.33, 1.14, 3.27], [5.88, 1.64, 6.25], [5.06, 7.45, 7.55], [7.26, 1.12, 1.65], [3.01, 1.64, 1.21], [7.67, 6.62, 7.6], [2.91, 5.97, 3.44], [6.93, 4.07, 0.57], [6.47, 7.43, 6.67], [2.02, 7.3, 2.9], [5.65, 1.85, 2.28], [4.21, 0.11, 7.36], [6.43, 7.11, 1.19], [6.64, 1.55, 3.89], [8.49, 8.25, 3.41], [8.48, 3.26, 4.57], [7.54, 5.73, 4.25], [0.14, 6.06, 5.31], [2.15, 2.14, 2.49], [6.95, 8.59, 0.57], [4.62, 7.61, 5.76], [5.26, 0.5, 3.33], [6.78, 8.33, 3.88], [7.41, 3.39, 6.78], [2.01, 0.52, 6.38], [2.14, 2.47, 4.6], [7.4, 8.14, 2.16], [7.2, 5.91, 6.02], [5.7, 2.16, 8.22], [6.31, 7.04, 4.93], [0.26, 5.62, 7.9], [1.0, 1.43, 0.65], [2.81, 5.47, 1.33], [5.8, 1.1, 0.74], [2.14, 7.39, 7.99], [5.23, 8.13, 0.44], [1.86, 7.08, 1.22], [7.74, 8.31, 7.85], [6.1, 3.92, 4.91], [3.76, 4.32, 5.2], [2.18, 3.41, 8.43], [1.41, 4.97, 5.0], [2.51, 8.65, 4.0], [5.12, 6.19, 4.23], [6.53, 4.08, 2.46], [8.3, 3.29, 1.28], [1.89, 4.96, 7.69], [4.51, 3.8, 0.81], [7.26, 0.73, 6.68], [8.46, 5.68, 2.04], [3.08, 6.73, 5.85], [0.23, 6.5, 3.61]], "N": [[6.9, 2.13, 7.26], [1.77, 1.29, 3.67], [4.63, 1.52, 7.14], [4.35, 6.67, 3.06], [1.17, 3.68, 4.22], [2.74, 0.04, 7.64], [8.11, 1.85, 4.17], [4.05, 3.8, 6.51], [2.11, 8.03, 5.4], [1.07, 2.43, 8.28], [0.55, 4.34, 1.78], [4.94, 4.72, 4.35], [4.16, 5.47, 0.75], [8.61, 1.82, 1.66], [6.5, 4.5, 6.33], [2.82, 6.17, 7.41], [3.52, 2.95, 4.23], [2.88, 4.69, 2.62], [2.77, 5.53, 4.92], [5.16, 3.36, 2.24], [5.82, 2.36, 4.94], [5.62, 3.64, 8.55], [8.7, 3.31, 6.18], [3.3, 2.97, 0.44], [2.28, 2.0, 6.09], [7.27, 4.19, 3.96]]}}, "density": {"method": "It's an input.", "g_per_cm3": 2.91}, "pressure": {"method": "The static pressure at that density, in r²SCAN+rVV10 by our DFT code.", "known_error": "It was within 1.5 GPa of VASP's in 19 films. It depends on the quench, and isn't a prediction of a deposited film's stress.", "gpa": 6.0}, "thermal_conductivity": {"method": "Calculated by the harmonic theory of Allen and Feldman, in r²SCAN+rVV10 without spin, by our plane-wave PAW DFT code. That relaxed the cell's atoms again at its volume, to 0.003 eV/Å, and found its force constants by perturbation theory, at 500 eV and the k-point (¼, ¼, ¼). They were interpolated to 4×4×4 wavevectors, with the long-ranged forces of the Born charges. A mode's diffusivity sums its couplings to the others by the heat flux, and we gave that sum's delta function a Gaussian's standard deviation of 2.3 meV, which is four spacings of the lower half of the modes. The modes have Bose–Einstein statistics, and the structure is frozen at every temperature. Anharmonicity, the long free paths of sound waves, any electrons' heat and a film's interfaces are left out.", "known_error": "It failed its check, and can read far too low. For 17 films of silicon nitride, silicon and carbon at room temperature, it gave a median 0.7 of the measured value, and 0.4 to 1.0 for eight in ten. It told them apart no better than one constant does. Hydrogenated silicon came out at a third of the measured value, and a bulk diamond-like carbon at under a tenth. Three carbon films read 0.8 to 1.5 at room temperature, and 0.4 to 0.9 at 100 K.", "cautions": ["Some of these results are doubtful; see the notes after them."], "at_300_k_w_per_m_k": 2.01, "along_x_y_and_z_at_300_k_w_per_m_k": [2.01, 2.14, 1.87], "by_temperature_w_per_m_k": {"100 K": 0.484, "150 K": 0.923, "200 K": 1.35, "250 K": 1.71, "300 K": 2.01, "400 K": 2.42, "500 K": 2.68, "600 K": 2.85}, "notes_on_the_results": {"cautions": ["In this cell, halving or doubling the Gaussian changes the value at 300 K by 12%.", "In this cell, halving or doubling the Gaussian changes the value at 100 K by 36%."]}}, "dielectric_response": {"method": "Perturbation theory in r²SCAN+rVV10 by our DFT code, on a shifted 2×2×2 mesh, with the ions' part from the harmonic modes at Γ. One soft mode can dominate that part in a cell.", "known_error": "These weren't checked against measurements, and defect levels in a quenched cell's gap can inflate them. In 16 cells the electronic constant was a median 7% above that of a method in VASP, and the static one 11%. In this cell, the program warned that the k-points may be too few for this response.", "electronic_dielectric_constant": 18.1, "static_dielectric_constant": 26.2, "mean_born_charges_e": {"B": 0.9, "N": -2.55}}, "run_times": ["r²SCAN+rVV10 relaxation, perturbation theory with a field and Allen–Feldman sums in our DFT code (100 atoms): 382 s on 16 vCPUs (AMD EPYC)."]}